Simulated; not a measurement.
{"formula": "BaAsN", "space_group": "C2/m", "property": "relaxed structure and formation energy", "method": {"name": "r²SCAN+rVV10", "program": "dft"}, "notes": ["A learned potential took the relaxation's first steps, and DFT finished it. No distortion of lower symmetry was looked for, except any that an order of spins or orbitals brings, so the crystal may be unstable against one.", "The hull is built from a list of measured and predicted phases of these elements, in the same method. Most of those were relaxed by a learned potential and then loosely by DFT, which in a few left the potential's cell as it was.", "The states at the Fermi level are averaged over about 0.1 eV.", "The formation energy is relative to bcc Ba, grey As and N₂ molecules.", "Our list of phases has no other structure of this formula, so none was compared."], "structure": {"cell": {"a": 16.387, "b": 4.512, "c": 4.461, "beta": 94.96}, "sites": [["Ba", "4i", 0.1354, 0, 0.4647], ["As", "4i", 0.2883, 0, 0.0117], ["N", "4i", 0.023, 0, 0.9074]], "relaxed_in": "r²SCAN+rVV10", "before_relaxation": {"source": "a calculated one from the Alexandria database", "space_group": "C2/m", "cell": {"a": 16.694, "b": 4.551, "c": 4.512, "beta": 94.57}, "sites": [["Ba", "4i", 0.1357, 0, 0.4674], ["As", "4i", 0.2887, 0, 0.0104], ["N", "4i", 0.0224, 0, 0.9051]]}}, "values": {"formation_energy_eV_per_atom": -0.817, "energy_above_hull_meV_per_atom": 87, "cohesive_energy_eV_per_atom": 4.18, "band_gap_eV": 0.0, "states_at_fermi_level_per_eV_per_atom": 0.49, "unenhanced_sommerfeld_coefficient_mJ_per_K2_per_mol_of_atoms": 1.15, "density_g_per_cm3": 4.57, "volume_Å3_per_atom": 27.38, "magnetic_order": "none", "dimensions_of_bonding": 3, "is_polar": false, "nearest_neighbours_Å": {"N–N": 1.16, "As–As": 2.58, "Ba–N": 2.82}, "neighbours": {"Ba": "3 N (1 at 2.82 and 2 at 2.96 Å) and 6 As (1 at 3.34, 1 at 3.35 and 4 at 3.41 Å)", "As": "2 As at 2.58 Å (122° apart) and 6 Ba (1 at 3.34, 1 at 3.35 and 4 at 3.41 Å)", "N": "1 N at 1.16 Å and 3 Ba (1 at 2.82 and 2 at 2.96 Å)"}, "lowest_mixture_of_other_formulas": [{"formula": "Ba3As4", "space_group": "Fdd2", "share_of_atoms": 0.583, "formation_energy_eV_per_atom": -1.213, "structure_is_by_analogy": true}, {"formula": "BaN2", "space_group": "C2/c", "share_of_atoms": 0.25, "formation_energy_eV_per_atom": -0.758, "structure_is_from": "the Materials Project"}, {"formula": "N2", "space_group": "P4_2/mnm", "share_of_atoms": 0.167, "formation_energy_eV_per_atom": -0.047, "structure_is_from": "the Materials Project"}], "energy_above_that_mixture_meV_per_atom": 87}, "notes_on_the_results": {"notes": ["Through its 6 As and 3 N, Ba shares faces with 4 Ba, edges with 8 Ba, and corners with 4 Ba.", "No moments survive from a start with parallel spins."], "on_the_method": {"known_error": "On compounds with a large volume per atom in our tests, it missed measured formation enthalpies by 0.06 eV per atom and volumes by 1.7% on average. Its competing phases and elements may have used any of our builds. Put on one zero, their energies agreed within 0.13 meV per atom in nine of ten, but about one magnetic run in fifty ended in another state."}}, "run_times": {"relaxation_and_ground_state": ["The learned potential PET-MAD, first guess at the structure, which DFT may not use (6 atoms): 17 s on 4 vCPUs (AMD EPYC).", "r²SCAN+rVV10 single point, 2 runs (6 atoms): 21 s (216 k-points, light settings) and 26 s (60 k-points, spin-polarised) on 4 vCPUs (Intel Xeon).", "r²SCAN+rVV10 single point, 2 runs (6 atoms): 4 s (540 k-points) and 6 s (216 k-points, spin-polarised, light settings) on 16 vCPUs (AMD EPYC).", "r²SCAN+rVV10 relaxation, 2 runs (6 atoms): 8 s (224 k-points, 8 steps) and 24 s (540 k-points, 7 steps) on 16 vCPUs.", "r²SCAN+rVV10 single point with band energies (6 atoms, 280 k-points, bands at 348 k-points): 11 s on 16 vCPUs (Intel Xeon).", "Together these used 18 vCPU-minutes."]}}